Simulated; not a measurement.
{"material": "amorphous Ge₂₅S₄₈Te₂₇", "nominal_atomic_percent": {"Ge": 25.0, "S": 48.0, "Te": 27.0}, "how_its_cells_were_made": "A learned potential (a NEP) cooled 6 melts of about 100 atoms (starting temperature 1200 K) at 0.7 K/ps, under 0.3 GPa, and another, PET-MAD, annealed them. VASP, in r²SCAN+rVV10 without spin, then relaxed each glass's atoms and volume at 0 K. The melts were cooled under a load, which was chosen to bring six trial glasses near their measured densities. So fast a quench leaves more disorder than a real glass has, and the composition may really crystallise or unmix.", "cell": "Number 5 of 6. One cell's values scatter about the glass's.", "atoms_in_the_cell": {"Ge": 25, "S": 48, "Te": 27}, "structure": {"method": "A learned potential's quench, last relaxed in r²SCAN+rVV10 by our DFT code.", "cubic_cell_side_angstrom": 14.696, "positions_angstrom": {"Ge": [[2.72, 0.47, 13.44], [8.96, 0.72, 1.33], [9.06, 7.66, 11.28], [3.42, 6.67, 8.35], [13.15, 3.5, 12.14], [5.26, 10.52, 10.28], [4.38, 11.1, 3.05], [5.9, 8.41, 7.57], [2.26, 3.51, 8.01], [11.76, 5.98, 10.11], [10.77, 1.8, 13.99], [14.15, 11.49, 6.91], [1.86, 8.91, 2.12], [4.14, 7.3, 0.25], [4.0, 14.06, 1.69], [11.35, 10.18, 1.07], [7.16, 13.17, 2.89], [6.54, 8.22, 12.71], [0.46, 5.54, 10.22], [12.23, 11.23, 12.52], [1.29, 11.31, 4.55], [4.17, 1.71, 10.51], [12.48, 12.23, 9.21], [12.52, 0.06, 11.48], [3.77, 13.0, 10.77]], "S": [[9.15, 7.83, 9.03], [14.66, 11.74, 9.07], [5.39, 14.49, 3.35], [7.82, 13.56, 0.78], [8.28, 9.53, 12.18], [3.36, 12.1, 4.78], [7.52, 6.28, 12.11], [12.2, 14.44, 9.3], [3.66, 8.67, 7.37], [2.37, 13.19, 12.49], [0.52, 9.76, 6.0], [14.16, 1.52, 11.93], [3.23, 11.17, 9.61], [8.68, 2.35, 14.48], [10.04, 6.0, 8.64], [13.5, 13.08, 12.51], [4.72, 8.76, 11.55], [10.51, 0.82, 12.01], [11.17, 0.31, 0.9], [4.65, 0.51, 14.57], [6.15, 8.36, 0.2], [2.45, 8.75, 14.65], [0.68, 10.78, 2.47], [13.73, 9.69, 12.77], [0.52, 3.49, 9.37], [6.73, 10.2, 8.65], [3.78, 8.97, 3.3], [0.08, 13.01, 5.37], [12.83, 3.97, 6.96], [3.9, 11.94, 1.05], [11.12, 7.12, 11.91], [2.31, 5.43, 6.86], [3.5, 14.65, 9.31], [2.05, 0.22, 2.41], [11.89, 11.57, 2.77], [14.6, 5.17, 12.38], [11.13, 11.13, 10.57], [2.78, 2.28, 12.16], [11.92, 11.6, 7.14], [4.11, 5.85, 13.23], [11.77, 3.77, 10.42], [5.86, 12.39, 11.34], [2.31, 6.76, 10.32], [10.61, 11.38, 14.03], [6.59, 11.03, 3.24], [13.62, 6.85, 9.27], [4.22, 3.43, 9.11], [12.12, 3.57, 14.11]], "Te": [[0.78, 6.73, 3.01], [11.91, 5.17, 2.92], [5.91, 6.15, 8.76], [0.72, 0.58, 0.39], [1.78, 1.49, 6.53], [9.13, 13.79, 4.43], [12.82, 7.79, 3.31], [5.54, 3.71, 5.71], [7.3, 8.47, 5.35], [10.74, 2.88, 6.47], [3.48, 2.4, 4.53], [6.6, 1.33, 11.27], [5.74, 4.32, 14.14], [13.05, 1.88, 3.5], [3.98, 3.4, 1.32], [8.58, 6.02, 5.11], [9.52, 8.76, 2.29], [7.73, 5.33, 2.56], [10.09, 10.89, 4.25], [7.17, 1.68, 6.75], [8.54, 1.82, 3.58], [3.97, 5.92, 2.5], [12.16, 0.65, 5.74], [14.01, 4.17, 4.86], [9.81, 6.1, 0.93], [13.26, 8.58, 0.34], [7.86, 2.66, 9.22]]}}, "density": {"method": "The volume that VASP's r²SCAN+rVV10 gave after the learned potential's quench.", "known_error": "It was about 4% under the measured density in 32 chalcogenide glasses and films.", "g_per_cm3": 3.56}, "thermal_conductivity": {"method": "Calculated by the harmonic theory of Allen and Feldman, in r²SCAN+rVV10 without spin, by our plane-wave PAW DFT code. That relaxed the cell's atoms again at its volume, to 0.003 eV/Å, and found its force constants by perturbation theory, at 300 eV and Γ. They were interpolated to 4×4×4 wavevectors, with the long-ranged forces of the Born charges. A mode's diffusivity sums its couplings to the others by the heat flux, and we gave that sum's delta function a Gaussian's standard deviation of 0.49 meV, which is four spacings of the lower half of the modes. The modes have Bose–Einstein statistics, and the structure is frozen at every temperature. Anharmonicity, the long free paths of sound waves, any electrons' heat and a film's interfaces are left out.", "known_error": "It usually reads low, and it failed its check on changes. For about 35 chalcogenide glasses and films at room temperature, it gave a median of about 0.75 of the measured value, and 0.6 to 1.15 for eight in ten. Most bulk selenides read about 0.7, as did Ge₂Sb₂Te₅, the best-measured film, while one laboratory's films and two Te-rich glasses mostly read high. It followed the changes among bulk Ge–Ga–Se glasses, but among like tellurides it did worse than assuming none. Other temperatures are unchecked, and many such glasses soften or crystallise below 600 K.", "at_300_k_w_per_m_k": 0.157, "along_x_y_and_z_at_300_k_w_per_m_k": [0.161, 0.155, 0.155], "by_temperature_w_per_m_k": {"100 K": 0.134, "150 K": 0.146, "200 K": 0.152, "250 K": 0.155, "300 K": 0.157, "400 K": 0.16, "500 K": 0.161, "600 K": 0.162}}, "dielectric_response": {"method": "Perturbation theory in r²SCAN+rVV10 by our DFT code, on one shifted k-point, with the ions' part from the harmonic modes at Γ. One soft mode can dominate that part in a cell.", "known_error": "These weren't checked against measurements, and defect levels in a quenched cell's gap can inflate them. In 99 chalcogenide cells the electronic constant was a median 6% above that of a method in VASP, and the static one 9%. In this cell, the program warned that the k-points may be too few for this response.", "electronic_dielectric_constant": 6.38, "static_dielectric_constant": 11.0, "mean_born_charges_e": {"Ge": 2.59, "S": -1.41, "Te": 0.11}}, "run_times": ["r²SCAN+rVV10 relaxation, perturbation theory with a field and Allen–Feldman sums in our DFT code (100 atoms): 787 s on 16 vCPUs (AMD EPYC)."]}